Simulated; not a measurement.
{"formula": "U3Au3Sn4", "space_group": "I-43d", "property": "a calculation that gave no result", "of": {"calculation": "a Mössbauer calculation", "settings": {"element": "Sn"}}, "method": {"name": "a Mössbauer calculation, for the crystal as relaxed in r²SCAN", "program": "dft"}, "notes": ["The remaining notes are on the crystal's structure and ground state.", "A partly filled 5f shell has several states in r²SCAN, and a calculation can end in one that is up to 0.1 eV per atom above the lowest, with another gap and another ranking of the magnetic orders. In our tests, r²SCAN's volumes for metals with moments on uranium ran from 4% too small to 7% too large.", "DFT can miss strong correlation in the 5f bands of uranium, so the real states at the Fermi level may be quite different.", "r²SCAN can give a metal moments that are too large, or that the real one lacks, and can choose the wrong order."], "caution": "The crystal's structure or ground state is in some doubt; see the notes after the results.", "structure": {"cell": {"a": 9.988}, "sites": [["U", "12a", 0.375, 0, 0.25], ["Au", "12b", 0.875, 0, 0.25], ["Sn", "16c", 0.0879, 0.0879, 0.0879]], "relaxed_in": "r²SCAN", "starting_structure": "a calculated one from the Materials Project"}, "ground_state": {"method": "r²SCAN", "program": "dft", "energy_above_hull_meV_per_atom": 0, "magnetic_order": "antiferromagnetic"}, "notes_on_the_results": {"notes": ["It was stopped before it finished.", "The remaining notes are on the crystal's structure and ground state.", "The ground state's moments on uranium are the spins alone, without the orbital moments that spin–orbit coupling brings. The real moments on uranium, and their order, may be quite different, and in many such metals they vanish.", "A distortion to a lower symmetry strains the crystal by up to 0.7% and shifts atoms by up to 0.02 Å, which is averaged out in the structure that is given."]}, "run_times": {"this_calculation": ["r²SCAN single point with electric field gradients, with its SCF unconverged, 2 runs (20 atoms, 490 k-points, spin-polarised): 37 min to 1.7 h each on 32 vCPUs.", "r²SCAN single point with electric field gradients, with its SCF unconverged, 2 runs (20 atoms, 192 k-points, spin-polarised): 48 to 60 min each on 16 vCPUs (AMD EPYC).", "r²SCAN single point with electric field gradients, out of memory (20 atoms, 490 k-points, spin-polarised): 3 s on 32 vCPUs (Intel Xeon).", "Together these used 104 vCPU-hours."]}}